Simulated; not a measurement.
{"material": "amorphous SiO₂/largely crystalline HfO₂ with an oxide layer of 50% Ge and 50% Tl", "family": "dipole layers between amorphous silica and largely crystalline hafnia", "design": {"dopant": "Tl", "codopant": "Ge", "share": 50}, "added_cations_1e14_per_cm2": {"Ge": 3.63, "Tl": 3.63}, "method": "Learned potentials made this structure. NEP89 quenched the two films, and PET-MAD relaxed them, and then, with every mass set to 25 u, melted the middle of the stack at 5000 K, held it at 3200 K for 4.5 ps, cooled it to 1400 K in 9 ps and then to 100 K, and relaxed it. r²SCAN at 500 eV (PAW, Γ point, dipole correction) then relaxed it for up to 12 steps, towards 0.12 eV/Å. Atoms tagged 0 stayed where the potentials put them, and those tagged 2 moved as one body. The undoped stacks' and crystalline oxides' values were calculated beforehand in the DFT code, with the same PAW files. A threshold shift is the vacuum step of a blank, which is the same stack with a layer of HfO₂, less this stack's.", "check_against_measurements": "This method missed its check: for six elements, differences between mean shifts were 0.32 V off, where 0.25 was allowed and predicting no change gives 0.44. That supports a large change's direction, and not its size. The other quantities are unchecked. No measured shift was compared for Ge. No measured shift was compared for Tl.", "limits": "There is no silicon channel, gate metal or fixed charge, and the layer was put at the interface by hand. The potentials have no explicit long-range electrostatics. PET-MAD's energies favour large dipoles more than r²SCAN's do, so it probably exaggerates differences between layers. The slab's free faces can set its gap. The melt's height is fixed by an assumed volume for each oxide, which the added thickness mostly repeats.", "note": "This is one small glass. Its step scatters from glass to glass by 0.6 to 1.2 V, depending on the layer, so only the mean of many is a prediction. A state's shares are as the DFT code divides it among the atoms, and another division would give other shares.", "zero_of_the_shifts": "The blank only adds HfO₂ to HfO₂, which should shift nothing, yet its vacuum step lies 0.26 ± 0.05 V from that of the stack with no layer, for an unknown cause. So the zero of these shifts is unsure by about that much, and those from the blank were mostly more negative than the measured ones.", "threshold_shift_of_all_cells_V": {"mean": -0.809, "standard_error": 0.084, "cells": 128, "mean_from_the_stack_with_no_layer": -0.544}, "r2SCAN": {"vacuum_step_hafnia_less_silica_eV": -1.814, "slab_gap_eV": 3.289, "highest_filled_state_shares": {"O": 0.65, "Si": 0.01, "Hf": 0.01, "Tl": 0.32, "Ge": 0.02}, "lowest_empty_state_shares": {"O": 0.41, "Si": 0.0, "Hf": 0.59, "Tl": 0.0, "Ge": 0.0}, "threshold_shift_V": 0.289, "largest_force_left_eV_per_angstrom": 0.064, "dopants": {"Ge": {"effective_coordination_number": 3.97, "oxygen_bond_angstrom": 1.757, "share_of_its_oxygens_on_Si": 0.44, "share_of_its_oxygens_on_Hf": 0.5}, "Tl": {"effective_coordination_number": 4.34, "oxygen_bond_angstrom": 2.786, "share_of_its_oxygens_on_Si": 0.53, "share_of_its_oxygens_on_Hf": 0.41}}, "Si_O_Si_bridges": 44, "oxygens_on_one_Si": 9, "O_O_bonds": 0}, "structure_from_the_learned_potentials": {"cell_angstrom": [10.5, 10.5, 29.0], "elements": "O Si Si O O O Si O O O O Si O Si Si O Si Si O O O Si Si O O O O O O O O O Si O O O Si Si O O O Si O O O O Si O Si O Si O O O O Si O O Si Si O O Si Si O O Si O Si O O O Hf O O Hf O O Hf O O O Hf Hf Hf O O Hf O O Hf O O Hf O O O Hf O O O O O O Hf Hf O O O O O O O O O O O Hf Hf O O O O O O Hf Hf O O Hf O O Hf Hf Hf O O O O Hf O Hf Hf Hf Tl Ge Ge O O Tl O Ge O Tl Ge O O O O O O Tl", "tags": "110111100111101011111011101101111001010000000011000001100111110010010000122122112221122122111222111111122111211212221221112122122211222221111221111111111111111111", "positions_angstrom": [[1.458, 2.508, 9.528], [1.607, 7.962, 9.344], [0.545, 3.571, 8.78], [9.57, 4.052, 14.086], [0.008, 4.665, 9.802], [8.135, 3.209, 12.058], [4.379, 2.044, 11.639], [4.433, 6.752, 5.193], [5.133, 9.379, 5.689], [8.613, 9.599, 10.681], [4.839, 5.487, 9.426], [9.962, 6.024, 10.435], [6.634, 10.032, 12.603], [8.955, 9.348, 6.83], [7.182, 9.145, 11.313], [5.259, 4.156, 5.249], [1.181, 7.835, 14.193], [7.078, 6.781, 13.292], [4.624, 1.313, 13.096], [2.854, 2.516, 11.498], [9.602, 5.434, 11.911], [8.358, 6.497, 8.083], [2.272, 9.544, 11.815], [5.364, 3.349, 11.832], [4.453, 6.442, 16.443], [4.256, 7.725, 7.63], [8.654, 6.517, 9.652], [1.428, 8.577, 12.792], [6.817, 6.023, 8.007], [4.961, 1.226, 10.331], [8.434, 6.74, 14.264], [5.97, 7.31, 14.305], [5.976, 0.359, 9.391], [9.848, 2.943, 7.806], [9.446, 10.3, 8.044], [3.823, 9.392, 12.26], [4.066, 5.213, 5.627], [1.118, 1.853, 11.022], [5.896, 3.523, 7.659], [5.955, 1.586, 5.734], [10.474, 4.151, 5.516], [6.244, 3.152, 6.113], [1.408, 8.662, 7.867], [2.59, 8.597, 5.626], [10.284, 9.016, 5.904], [8.441, 7.936, 7.403], [6.796, 4.05, 11.608], [10.108, 1.172, 10.332], [6.064, 0.06, 6.347], [7.864, 3.404, 5.927], [1.165, 8.214, 6.334], [2.559, 4.74, 5.179], [1.379, 4.453, 7.683], [7.491, 1.001, 9.373], [1.546, 0.477, 11.824], [1.242, 4.994, 6.131], [0.971, 6.608, 6.162], [2.532, 6.637, 9.217], [9.587, 3.857, 12.444], [8.99, 0.309, 9.584], [6.115, 9.371, 10.091], [6.988, 4.248, 10.009], [9.262, 3.897, 6.591], [3.867, 6.323, 8.42], [2.265, 9.08, 10.264], [5.434, 0.229, 7.847], [4.122, 8.143, 6.032], [0.407, 7.318, 10.246], [6.134, 4.733, 8.721], [9.126, 5.378, 7.233], [7.634, 10.082, 6.19], [3.843, 5.244, 7.226], [2.124, 8.46, 19.992], [5.569, 7.697, 22.004], [5.568, 10.42, 21.81], [0.051, 0.771, 18.46], [9.068, 7.696, 22.002], [7.32, 5.21, 23.765], [0.43, 6.055, 18.232], [5.66, 9.996, 17.572], [9.071, 10.42, 21.811], [0.318, 2.77, 23.815], [9.068, 3.918, 23.392], [9.176, 3.429, 19.833], [5.459, 3.192, 19.656], [3.818, 5.211, 23.765], [9.066, 2.446, 22.002], [5.719, 8.205, 16.181], [3.818, 8.019, 23.817], [7.318, 2.769, 23.821], [9.112, 8.54, 19.974], [0.25, 1.92, 20.24], [3.629, 9.648, 19.632], [9.07, 9.167, 23.394], [0.319, 8.019, 23.817], [0.319, 10.461, 23.768], [8.933, 2.001, 18.398], [2.132, 2.896, 19.693], [7.439, 9.282, 15.876], [4.798, 9.659, 14.981], [7.362, 6.952, 16.994], [3.613, 6.924, 20.254], [2.043, 7.407, 18.316], [0.317, 5.211, 23.765], [2.069, 3.917, 23.392], [7.404, 0.705, 17.31], [3.583, 4.202, 19.13], [3.369, 4.647, 14.485], [7.318, 10.46, 23.768], [6.019, 2.035, 18.233], [0.37, 9.661, 19.634], [9.07, 5.17, 21.808], [7.324, 3.093, 20.388], [2.069, 10.42, 21.81], [5.569, 5.171, 21.809], [5.569, 2.446, 22.005], [7.522, 7.064, 20.054], [5.569, 3.917, 23.392], [7.318, 6.582, 22.292], [0.037, 8.586, 15.038], [0.295, 7.022, 20.235], [5.872, 5.077, 18.691], [2.069, 2.445, 22.003], [7.261, 1.606, 15.68], [3.819, 2.77, 23.818], [3.818, 1.33, 22.293], [3.847, 6.099, 18.422], [7.319, 8.019, 23.819], [2.068, 5.171, 21.809], [2.069, 9.167, 23.393], [2.147, 5.341, 17.062], [9.421, 10.227, 17.149], [0.318, 6.581, 22.291], [5.569, 9.167, 23.394], [0.317, 1.331, 22.292], [2.068, 7.697, 22.001], [3.818, 10.461, 23.768], [8.772, 5.075, 18.666], [3.864, 1.938, 20.239], [9.05, 8.252, 16.336], [0.721, 6.292, 13.832], [7.318, 1.331, 22.294], [3.818, 6.582, 22.291], [5.548, 9.261, 19.426], [3.974, 1.235, 16.5], [9.804, 5.686, 14.638], [2.99, 5.899, 15.567], [5.301, 7.654, 18.363], [7.6, 9.77, 19.467], [5.858, 3.827, 15.186], [0.338, 2.944, 12.034], [4.997, 10.117, 13.333], [6.748, 5.313, 12.642], [8.753, 0.747, 13.968], [7.306, 6.094, 18.546], [9.577, 7.736, 18.207], [7.328, 7.668, 11.947], [10.001, 6.104, 16.318], [1.741, 1.731, 18.12], [2.531, 7.546, 15.043], [0.634, 4.324, 19.285], [2.887, 5.069, 12.131]]}, "structure_after_r2SCAN": {"cell_angstrom": [10.5, 10.5, 29.0], "elements": "O Si Si O O O Si O O O O Si O Si Si O Si Si O O O Si Si O O O O O O O O O Si O O O Si Si O O O Si O O O O Si O Si O Si O O O O Si O O Si Si O O Si Si O O Si O Si O O O Hf O O Hf O O Hf O O O Hf Hf Hf O O Hf O O Hf O O Hf O O O Hf O O O O O O Hf Hf O O O O O O O O O O O Hf Hf O O O O O O Hf Hf O O Hf O O Hf Hf Hf O O O O Hf O Hf Hf Hf Tl Ge Ge O O Tl O Ge O Tl Ge O O O O O O Tl", "tags": "110111100111101011111011101101111001010000000011000001100111110010010000122122112221122122111222111111122111211212221221112122122211222221111221111111111111111111", "positions_angstrom": [[1.493, 2.518, 9.493], [1.625, 7.965, 9.328], [0.545, 3.571, 8.78], [9.613, 4.079, 14.041], [0.025, 4.67, 9.802], [8.161, 3.204, 12.032], [4.411, 2.102, 11.597], [4.433, 6.752, 5.193], [5.133, 9.379, 5.689], [8.659, 9.639, 10.643], [4.843, 5.49, 9.429], [9.988, 6.041, 10.418], [6.699, 10.061, 12.543], [8.955, 9.348, 6.83], [7.227, 9.179, 11.246], [5.259, 4.156, 5.249], [1.287, 7.845, 14.049], [7.145, 6.831, 13.185], [4.663, 1.351, 13.035], [2.886, 2.56, 11.454], [9.611, 5.436, 11.886], [8.358, 6.497, 8.083], [2.358, 9.58, 11.715], [5.392, 3.404, 11.804], [4.572, 6.487, 16.269], [4.256, 7.725, 7.63], [8.678, 6.529, 9.644], [1.515, 8.596, 12.661], [6.817, 6.023, 8.007], [4.995, 1.28, 10.299], [8.519, 6.818, 14.135], [6.042, 7.394, 14.173], [6.002, 0.401, 9.368], [9.848, 2.943, 7.806], [9.446, 10.3, 8.044], [3.908, 9.431, 12.152], [4.066, 5.213, 5.627], [1.168, 1.885, 10.989], [5.896, 3.523, 7.659], [5.955, 1.586, 5.734], [10.474, 4.151, 5.516], [6.244, 3.152, 6.113], [1.408, 8.662, 7.867], [2.59, 8.597, 5.626], [10.284, 9.016, 5.904], [8.441, 7.936, 7.403], [6.838, 4.068, 11.577], [10.134, 1.217, 10.304], [6.064, 0.06, 6.347], [7.864, 3.404, 5.927], [1.165, 8.214, 6.334], [2.559, 4.74, 5.179], [1.379, 4.453, 7.683], [7.515, 1.046, 9.35], [1.615, 0.501, 11.753], [1.242, 4.994, 6.131], [0.971, 6.608, 6.162], [2.524, 6.624, 9.203], [9.613, 3.857, 12.403], [9.017, 0.354, 9.557], [6.147, 9.41, 10.049], [7.028, 4.253, 9.982], [9.262, 3.897, 6.591], [3.867, 6.323, 8.42], [2.341, 9.1, 10.18], [5.434, 0.229, 7.847], [4.122, 8.143, 6.032], [0.431, 7.338, 10.25], [6.134, 4.733, 8.721], [9.126, 5.378, 7.233], [7.634, 10.082, 6.19], [3.843, 5.244, 7.226], [2.228, 8.556, 19.751], [5.69, 7.8, 21.764], [5.688, 10.523, 21.57], [0.17, 0.858, 18.205], [9.189, 7.799, 21.762], [7.441, 5.313, 23.525], [0.548, 6.135, 18.029], [5.754, 10.102, 17.384], [9.192, 10.522, 21.57], [0.438, 2.872, 23.575], [9.189, 4.02, 23.152], [9.292, 3.488, 19.592], [5.579, 3.264, 19.441], [3.938, 5.314, 23.525], [9.187, 2.548, 21.762], [5.798, 8.287, 16.038], [3.938, 8.122, 23.577], [7.439, 2.872, 23.58], [9.218, 8.644, 19.745], [0.373, 1.986, 19.994], [3.726, 9.747, 19.414], [9.19, 9.269, 23.154], [0.44, 8.121, 23.576], [0.44, 10.564, 23.527], [9.054, 2.082, 18.148], [2.25, 2.968, 19.439], [7.523, 9.36, 15.697], [4.832, 9.717, 14.88], [7.46, 7.024, 16.804], [3.723, 7.023, 20.03], [2.159, 7.504, 18.082], [0.438, 5.314, 23.525], [2.19, 4.019, 23.151], [7.511, 0.774, 17.088], [3.707, 4.269, 18.91], [3.514, 4.665, 14.324], [7.439, 10.562, 23.527], [6.15, 2.116, 18.028], [0.475, 9.752, 19.398], [9.191, 5.273, 21.567], [7.45, 3.134, 20.174], [2.19, 10.522, 21.57], [5.69, 5.274, 21.569], [5.69, 2.548, 21.764], [7.641, 7.152, 19.841], [5.69, 4.02, 23.152], [7.439, 6.684, 22.051], [0.164, 8.617, 14.896], [0.423, 7.118, 20.007], [5.984, 5.161, 18.502], [2.19, 2.548, 21.762], [7.339, 1.677, 15.462], [3.939, 2.872, 23.578], [3.939, 1.433, 22.053], [3.961, 6.169, 18.226], [7.44, 8.121, 23.579], [2.188, 5.273, 21.568], [2.19, 9.269, 23.152], [2.257, 5.397, 16.886], [9.53, 10.306, 16.916], [0.438, 6.684, 22.051], [5.69, 9.27, 23.154], [0.438, 1.433, 22.052], [2.189, 7.8, 21.76], [3.939, 10.563, 23.528], [8.874, 5.144, 18.466], [3.978, 2.013, 20.006], [9.136, 8.318, 16.143], [0.802, 6.313, 13.684], [7.438, 1.434, 22.053], [3.939, 6.684, 22.051], [5.641, 9.373, 19.217], [4.075, 1.398, 16.224], [9.878, 5.736, 14.492], [3.12, 5.92, 15.39], [5.407, 7.749, 18.172], [7.713, 9.871, 19.238], [6.079, 3.957, 15.154], [0.377, 2.958, 12.011], [5.06, 10.161, 13.236], [6.818, 5.343, 12.593], [8.865, 0.729, 13.802], [7.421, 6.171, 18.348], [9.681, 7.82, 18.002], [7.376, 7.689, 11.832], [10.089, 6.167, 16.158], [1.854, 1.812, 17.859], [2.652, 7.557, 14.864], [0.747, 4.402, 19.082], [2.942, 5.123, 11.989]]}, "run_times": ["melt and quench of 2 cells with the learned potential PET-MAD, 64 runs (162 atoms): 2,270 to 5,699 s each on 4 vCPUs (AMD EPYC, Intel Xeon).", "r²SCAN relaxation, 128 runs (162 atoms): 89 to 699 s each on 16 vCPUs (AMD EPYC, Intel Xeon).", "HSE06 single point, 4 runs (162 atoms): 408 to 1,136 s each on 16 vCPUs (AMD EPYC, Intel Xeon)."]}